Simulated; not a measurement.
{"formula": "BaAlBO4", "space_group": "Cm", "property": "Bader charges", "method": {"name": "r²SCAN, with Bader's analysis of the density", "program": "our DFT code", "known_error": "In our tests on over 100 crystals, our DFT code's and VASP's mean charges of an element differed by 0.01 e in the median, and by about 0.3 e at most, in perchlorates, where our DFT code's match a calculation with all the electrons."}, "notes": ["A Bader charge is not an oxidation state: in a salt it's usually smaller, and in an alloy it also counts how the atoms share the space.", "Our own script averages the atoms' charges, and gives any maximum of the density on a bond between two like atoms of a non-metal or metalloid to those atoms.", "The remaining notes are on the crystal's structure and ground state.", "The gap in r²SCAN is typically 20 to 30% too narrow, by our tests."], "structure": {"cell": {"a": 8.806, "b": 5.204, "c": 5.036, "beta": 124.73}, "sites": [["Ba", "2a", 0, 0, 0], ["Al", "2a", 0.4825, 0, 0.4853], ["B", "2a", 0.7306, 0, 0.2335], ["O", "2a", 0.5665, 0, 0.2445], ["O", "2a", 0.6664, 0, 0.8917], ["O", "4b", 0.3439, 0.2695, 0.3984]], "relaxed_in": "r²SCAN", "starting_structure": "a calculated one, made by putting other elements into a structure from the Materials Project or the Crystallography Open Database and relaxing it with the learned potential PET-OMat"}, "values": {"mean_charges_e": {"Ba": 1.64, "Al": 2.58, "B": 2.44, "O": -1.66}, "mean_basin_volumes_Å3": {"Ba": 24.6, "Al": 3.5, "B": 1.1, "O": 15.9}}, "ground_state": {"method": "r²SCAN", "program": "our DFT code", "energy_above_hull_meV_per_atom": 26, "magnetic_order": "none"}, "run_times": {"this_property": ["Our DFT code, r²SCAN single point with Bader charges (7 atoms, 384 k-points): 21 s on 4 vCPUs (AMD EPYC)."]}}